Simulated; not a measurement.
{"formula": "NaGdTiO4", "space_group": "P4/nmm", "property": "orbital make-up of the electronic states", "method": {"name": "r²SCAN, with Löwdin's projections of the states", "program": "our DFT code", "known_error": "In our tests on 61 crystals, our DFT code and VASP agreed within 0.05 eV on a centre and 1 point on a share nine times in ten, but another choice of orbitals often changes a share by 10 to 60% of itself, and typically moves a centre by 0.1 eV, or by 0.3 for an early metal's d and 0.7 for a metal's p."}, "notes": ["Our DFT code projects the states on free atoms' orbitals, made orthogonal by Löwdin's method, and our own script averages over energy, so counts and shares are approximate.", "A shell's centre is the mean energy of the middle 80% of its filled states, over all its element's atoms, and its marks are the means around their 10% and 90% points. Its count includes its share of the bonds, so a formally empty shell has one too.", "What a shell has below the lowest energy that is counted, as in the 2s bands of N, O and F, is left out, so its count can be short.", "r²SCAN puts Gd's filled 4f states about 3 eV too high, and its empty ones too low.", "Energies are from the valence-band top, and states are counted down to −12 eV. A shell may have gaps between its marks, so its centre is a mean and needn't be a level. Weight in a distant band can pull a mark far out, and the centre too.", "The shares of the highest filled and the lowest empty state are means over any states that are degenerate with them. Those within 0.3 eV can differ, since a flatter band nearby can outweigh that state.", "The rest of the states lies in shells that aren't named, such as most elements' outer s, or in no orbital, as between the atoms. Most metals' empty p shells aren't projected on, so their neighbours' counts and shares take in part of that weight.", "The d shell of Gd is wide enough to take in part of the neighbours' states, so its weight in the filled states can be too high.", "These states are calculated without spin–orbit coupling, which would split Gd 4f.", "The remaining notes are on the crystal's structure and ground state.", "A real form can lie above another if it is made at high pressure or temperature. DFT can also misrank two forms, as r²SCAN puts rutile above anatase, and hcp Co above bcc.", "The gap in r²SCAN is typically 20 to 30% too narrow, by our tests.", "r²SCAN can choose the wrong magnetic order, or give one to a crystal that really has none."], "values": {"filled_shells": {"Gd 5d": {"electrons_per_atom": 1.2, "centre_eV": -2.21, "lower_mark_eV": -4.0, "upper_mark_eV": -0.6}, "Gd 4f": {"electrons_per_atom": 7.1, "centre_eV": -2.31, "lower_mark_eV": -2.6, "upper_mark_eV": -1.8}, "Ti 3d": {"electrons_per_atom": 2.0, "centre_eV": -3.19, "lower_mark_eV": -4.3, "upper_mark_eV": -1.6}, "O 2p": {"electrons_per_atom": 4.9, "centre_eV": -2.02, "lower_mark_eV": -4.0, "upper_mark_eV": -0.4}}, "shares_within_0.3_eV_of_the_valence_band_top_percent": {"O 2p": 90, "Gd 4f": 4, "Gd 5d": 2, "Ti 3d": 1, "the rest": 3}, "shares_within_0.3_eV_of_the_conduction_band_bottom_percent": {"Ti 3d": 94, "O 2p": 3, "Gd 5d": 2, "Gd 4f": 1}, "shares_of_the_highest_filled_state_percent": {"O 2p": 90, "Gd 4f": 5, "Gd 5d": 4}, "shares_of_the_lowest_empty_state_percent": {"Ti 3d": 97, "Gd 5d": 2, "Gd 4f": 2}}, "structure": {"origin_choice": 2, "cell": {"a": 3.7, "c": 12.826}, "sites": [["Na", "2c", 0.25, 0.25, 0.0828], ["Gd", "2c", 0.25, 0.25, 0.3939], ["Ti", "2c", 0.25, 0.25, 0.7678], ["O", "2c", 0.25, 0.25, 0.5672], ["O", "2c", 0.25, 0.25, 0.9044], ["O", "4f", 0.75, 0.25, 0.2709]], "relaxed_in": "r²SCAN", "starting_structure": "a calculated one from the Materials Project"}, "ground_state": {"method": "r²SCAN", "program": "our DFT code", "energy_above_hull_meV_per_atom": 21, "magnetic_order": "antiferromagnetic"}, "notes_on_the_results": {"notes": ["The remaining notes are on the crystal's structure and ground state.", "Another structure of this formula, one from the Materials Project in space group Pbcm, lies 7 meV per atom below the crystal."]}, "run_times": {"this_property": ["Our DFT code, r²SCAN single point with density of states (14 atoms, 147 k-points, 1,125-point k-mesh for the density of states, spin-polarised): 50 s on 16 vCPUs (AMD EPYC)."]}}